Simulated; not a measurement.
{"formula": "Be4Te3Se", "space_group": "P-4m2", "property": "piezoelectric response", "method": {"name": "r²SCAN, from the Berry phases and stresses of strained cells, the Born charges and the vibrations at Γ, at 0 K", "program": "dft", "known_error": "In our tests of r²SCAN on three crystals like wurtzite, d₃₃ was 2 to 20% from the measured one, and a soft crystal's coefficients, or those whose electrons' and atoms' parts largely cancel, can be much further off."}, "notes": ["The coefficients are the independent ones of one domain, in Voigt's notation, with x along a and y in the plane of a and b. e is for a held strain, and d for a free crystal.", "The values leave out spin–orbit coupling.", "The remaining notes are on the crystal's structure and ground state.", "The gap in r²SCAN is typically 20 to 30% too narrow, by our tests.", "With spin–orbit coupling a gap in r²SCAN is usually too narrow, so it needn't be nearer the real one than the gap without."], "structure": {"cell": {"a": 3.92, "c": 11.049}, "sites": [["Be", "2g", 0, 0.5, 0.13], ["Be", "2g", 0, 0.5, 0.6103], ["Te", "1a", 0, 0, 0], ["Te", "2f", 0.5, 0.5, 0.2595], ["Se", "1d", 0, 0, 0.5]], "relaxed_in": "r²SCAN", "starting_structure": "a calculated one, made by putting other elements into a structure from the Materials Project or the Crystallography Open Database and relaxing it with the learned potential PET-OMat"}, "values": {"largest_longitudinal_e_C_per_m2": 0.31, "largest_longitudinal_d_pC_per_N": 2.8, "largest_shear_d_pC_per_N": 5.0, "size_of_hydrostatic_d_pC_per_N": 0.0, "largest_longitudinal_g_mV_m_per_N": 38.2, "largest_thickness_coupling_k2_percent": 1.0, "largest_shear_thickness_coupling_k2_percent": 1.8, "largest_clamped_film_e31f_C_per_m2": 0.27, "largest_harvesting_figure_GPa": 1.0, "e_C_per_m2": {"e15": -0.27, "e31": -0.27}, "d_pC_per_N": {"d15": -5.0, "d31": -2.4}, "elastic_constants_GPa": {"C11": 131, "C12": 18.9, "C13": 41.2, "C33": 107, "C44": 55.3, "C66": 33.7}}, "ground_state": {"method": "r²SCAN", "program": "dft", "energy_above_hull_meV_per_atom": 28, "magnetic_order": "none"}, "notes_on_the_results": {"notes": ["The longitudinal e is largest in size along (x, y, z) = (0.82, 0.00, 0.58), at −0.31 C/m². Of that, −0.68 comes from the electrons with the atoms held, and +0.37 from the atoms' shifts, to which the vibration at 470 cm⁻¹ (94% Be, by kinetic energy) gives +0.23.", "A plate's most nearly longitudinal thickness vibration has a coupling k² of up to 1.0%, with the plate's normal along (x, y, z) = (0.81, 0.00, 0.58). Along it, the static permittivity with the cell held is 8.2, and the stiffness against stretching is 137 GPa. A shear thickness vibration's k² is up to 1.8%, with the normal along a. Its motion is along (x, y, z) = (0.00, 0.00, 1.00), with an e of 0.27 C/m² in size and a stiffness at zero field of 55.3 GPa. The static permittivity along that normal is 8.2.", "In a film that its substrate holds in the plane, the transverse coefficient e₃₁,f, which is the charge on its faces for a stretch in the plane, is up to 0.27 C/m² in size, with the film's normal along the lattice's [110]. With that normal, e₃₁,f is −0.27 C/m² for a stretch along (x, y, z) = (0.50, −0.50, 0.71), against +0.27 for one across that. Of the −0.27, −0.59 comes from the electrons with the atoms held, and +0.32 from the atoms' shifts, to which the vibration at 470 cm⁻¹ (94% Be, by kinetic energy) gives +0.30. The harvesting figure e₃₁,f²/ε is up to 1.0 GPa, with the normal along the lattice's [110], where the film's relative permittivity is 8.2.", "In size, the largest longitudinal d is 2.8 pC/N, along (x, y, z) = (0.82, 0.00, 0.58). The largest voltage coefficient g of a plate with electrodes on its faces, which is d over the free crystal's permittivity, both along its normal, is 38.2 mV m/N, along (x, y, z) = (0.81, 0.00, 0.58). The largest shear coefficient of any cut is 5.0 pC/N in size, with the field along a, and the shear in a plane that contains the field. The crystal isn't polar, so an equal pressure on all sides gives no polarisation."]}, "run_times": {"this_property": ["r²SCAN DFPT Γ-point phonons, permittivity and Born charges with their ground state (8 atoms, 100 k-points, further k-points of its own for the field's response): 30 s on 16 vCPUs (AMD EPYC).", "r²SCAN single point with Berry-phase polarisation, 5 runs (8 atoms, 147 k-points): 21 to 36 s each on 4 vCPUs (AMD EPYC), summing to 2.4 min.", "Together these used 18 vCPU-minutes."]}}